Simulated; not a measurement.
{"pair": "Pd–Au", "atomic_numbers": [46, 79], "series": ["Short-range repulsion between Pd and another atom", "Short-range repulsion between Au and another atom"], "about": "The energy of two neutral atoms as they're pushed together, over that of the separate atoms in the same method. It sets how an ion scatters and slows in plasma etching, sputtering and implantation. Each value is that of the lowest electronic state found with the nuclei at rest. A real collision can be too fast to stay in that state, and can eject electrons, and in a solid the neighbours change the last few eV.", "method": "All-electron calculations in PySCF, spin-unrestricted, with scalar relativity (spin-free X2C), Gaussian nuclei, density fitting and no spin–orbit coupling. The basis is Dyall's uncontracted all-electron triple-zeta one, to which we added even-tempered diffuse functions, and d and f functions in its gaps. It has no counterpoise correction. Of the functionals, r²SCAN is the main one, and only ωB97M-V has a term for dispersion.", "search": "At each distance r²SCAN searched the spins and the numbers of filled σ, π, δ and φ orbitals, in the like double-zeta basis, with real orbitals and the symmetry C2v. It moved one electron at a time, tried the neighbouring distances' configurations and orbitals, and tried opposite spins on the two atoms. The other methods ranked up to twelve of its configurations within 2 eV of its lowest, in that basis. Its own lowest few and each of theirs were then run in the triple-zeta basis, where each method gives its lowest. They all start from r²SCAN's orbitals, so they can miss a state that it puts higher or lacks, as where Hartree–Fock would part the two spins further, or slide into another of the same symmetry. No solution's stability was tested, so one may be a saddle point, and too high. For each free atom, up to eight within 2 eV were run in every method. A d-block atom was also run from every high-spin filling of its s and d orbitals, and of their hybrids. Under about 100 eV, Hartree–Fock then made a like search of its own for the pair, and gives the lower of its two results. MP2 and CCSD(T) weren't run on that search's states.", "correlated_methods": "CCSD(T) is unrestricted MP2 in the triple-zeta basis, plus the difference between CCSD(T) and MP2 in the double-zeta one, without its highest empty orbitals. For the pair it's the lowest over the configurations that are lowest in r²SCAN, ωB97M-V or MP2. A run with an amplitude over 0.6 has broken down, and isn't counted, for the pair or for an atom. CCSD(T) also needs the same Hartree–Fock determinant in both bases. So under 100 eV it isn't given where a jump in the difference between their MP2 correlation energies suggests otherwise, as at about 0.2% of points. MP2 and CCSD(T) correlate the outer 21 of the 125 electrons, and are given only at distances where a gap still lies between those and the rest. In MP2 tests of four heavy pairs that freeze shallow shells, that raised the repulsion by up to 4% at 20 to 110 eV, and by up to 16% at a few eV.", "formulas": "ZBL, Kr–C and Molière aren't calculations of this pair. They're the general screened Coulomb formulas that simulators of sputtering and implantation use, with the last two on Firsov's screening length, as in SDTrimSP's manual (Mutzke et al., report IPP 2019-02).", "numerical_checks": "A sample of 89 pairs was searched again, about twice as widely. Atoms with open d shells are the hardest to search, and there is one such atom in 39 of those pairs, and two in 14. Of the sample's 1845 distances, the second search was over 0.05 eV lower at 5 (at worst by 0.08 eV, for Mg–La at 2.2 Å, or 4% of its energy of 2.11 eV), and the first at 4 (at worst by 0.12 eV, for Br–Zr at 2 Å, or 7.1% of its energy of -1.67 eV). At 24 test geometries of 12 pairs, a much finer grid, exact integrals on the same density, and dropping fewer nearly dependent functions each moved r²SCAN's repulsion by at most 0.004 eV, and at most 0.7%.", "lab_check": "This sort of pair hasn't been checked against measurements, which we have only for pairs of noble gases. Pairs of noble gases missed our check against 26 curves of 14 pairs, which were fitted to the scattering of fast beams between 1954 and 1974, and mostly come from one review (Leonas, Sov. Phys. Usp. 15, 266 (1973)). At the middles of those curves, from 0.4 to 78 eV, r²SCAN's closest approach is off by a mean 5.4% (the mark was 5%, the signed mean is +3.7% and the worst 13%), CCSD(T)'s by 5.4% and the ZBL formula's by 9.7%. In its changes between pairs, of a mean 0.61 Å, r²SCAN is off by 21% (the mark was a third), with the right sign in 219 of the 222 over 0.1 Å.", "free_atoms_in_r²SCAN": {"Pd": {"spin": 0, "highest_filled_level_eV": -4.03, "spin_in_other_methods": {"Hartree–Fock": 2}}, "Au": {"spin": 1, "highest_filled_level_eV": -6.33}}, "energies_eV": [{"distance_Å": 0.4, "r²SCAN": 8109.7, "LDA": 8088.2, "PBE0": 8104.6, "ωB97M-V": 8109.9, "Hartree–Fock": 8119.9, "MP2": 8117.8, "ZBL": 8830.9, "Kr–C": 7711.2, "Molière": 9325.5}, {"distance_Å": 0.45, "r²SCAN": 5635.2, "LDA": 5619.2, "PBE0": 5631.8, "ωB97M-V": 5635.8, "Hartree–Fock": 5641.4, "ZBL": 6224.3, "Kr–C": 5367.5, "Molière": 6744.7}, {"distance_Å": 0.5, "r²SCAN": 4031.7, "LDA": 4018.3, "PBE0": 4029.2, "ωB97M-V": 4032.6, "Hartree–Fock": 4037.1, "ZBL": 4488.0, "Kr–C": 3821.0, "Molière": 4951.8}, {"distance_Å": 0.6, "r²SCAN": 2215.4, "LDA": 2205.5, "PBE0": 2213.8, "ωB97M-V": 2216.3, "Hartree–Fock": 2220.3, "ZBL": 2459.7, "Kr–C": 2042.0, "Molière": 2756.0}, {"distance_Å": 0.7, "r²SCAN": 1273.9, "LDA": 1266.2, "PBE0": 1272.9, "ωB97M-V": 1275.0, "Hartree–Fock": 1278.6, "ZBL": 1421.2, "Kr–C": 1150.8, "Molière": 1580.6}, {"distance_Å": 0.8, "r²SCAN": 745.0, "LDA": 739.4, "PBE0": 744.5, "ωB97M-V": 746.1, "Hartree–Fock": 748.3, "ZBL": 854.3, "Kr–C": 673.4, "Molière": 925.9}, {"distance_Å": 0.9, "r²SCAN": 448.5, "LDA": 444.5, "PBE0": 448.3, "ωB97M-V": 449.6, "Hartree–Fock": 450.9, "ZBL": 530.0, "Kr–C": 404.8, "Molière": 551.1}, {"distance_Å": 1.0, "r²SCAN": 279.6, "LDA": 276.3, "PBE0": 279.6, "ωB97M-V": 280.5, "Hartree–Fock": 281.7, "MP2": 281.5, "CCSD(T)": 281.4, "ZBL": 337.7, "Kr–C": 248.2, "Molière": 332.2}, {"distance_Å": 1.1, "r²SCAN": 178.0, "LDA": 176.0, "PBE0": 178.5, "ωB97M-V": 179.7, "Hartree–Fock": 180.2, "MP2": 179.7, "CCSD(T)": 180.1, "ZBL": 220.3, "Kr–C": 154.4, "Molière": 202.2}, {"distance_Å": 1.2, "r²SCAN": 114.6, "LDA": 112.9, "PBE0": 115.3, "ωB97M-V": 116.3, "Hartree–Fock": 116.9, "MP2": 115.9, "CCSD(T)": 116.5, "ZBL": 146.8, "Kr–C": 97.15, "Molière": 124.1}, {"distance_Å": 1.3, "r²SCAN": 74.18, "LDA": 72.36, "PBE0": 75.06, "ωB97M-V": 76.05, "Hartree–Fock": 77.7, "MP2": 75.31, "CCSD(T)": 76.0, "ZBL": 99.68, "Kr–C": 61.66, "Molière": 76.73}, {"distance_Å": 1.4, "r²SCAN": 47.18, "LDA": 45.5, "PBE0": 48.09, "ωB97M-V": 49.06, "Hartree–Fock": 51.38, "MP2": 48.03, "CCSD(T)": 48.73, "ZBL": 68.87, "Kr–C": 39.42, "Molière": 47.71}, {"distance_Å": 1.5, "r²SCAN": 29.58, "LDA": 28.11, "PBE0": 30.53, "ωB97M-V": 31.44, "Hartree–Fock": 33.84, "MP2": 30.23, "CCSD(T)": 31.01, "ZBL": 48.34, "Kr–C": 25.34, "Molière": 29.82}, {"distance_Å": 1.6, "r²SCAN": 18.07, "LDA": 16.78, "PBE0": 18.99, "ωB97M-V": 19.82, "Hartree–Fock": 22.15, "MP2": 18.48, "CCSD(T)": 19.3, "ZBL": 34.41, "Kr–C": 16.37, "Molière": 18.72}, {"distance_Å": 1.8, "r²SCAN": 5.556, "LDA": 4.591, "PBE0": 6.366, "ωB97M-V": 7.014, "Hartree–Fock": 8.819, "MP2": 6.033, "CCSD(T)": 6.539, "ZBL": 18.07, "Kr–C": 6.917, "Molière": 7.463}, {"distance_Å": 2.0, "r²SCAN": 0.35, "LDA": -0.359, "PBE0": 1.072, "ωB97M-V": 1.591, "Hartree–Fock": 2.927, "MP2": 0.994, "CCSD(T)": 1.182, "ZBL": 9.857, "Kr–C": 2.96, "Molière": 3.012}, {"distance_Å": 2.2, "r²SCAN": -1.585, "LDA": -2.101, "PBE0": -0.952, "ωB97M-V": -0.535, "Hartree–Fock": 0.403, "MP2": -0.857, "CCSD(T)": -0.873, "ZBL": 5.535, "Kr–C": 1.28, "Molière": 1.228}, {"distance_Å": 2.4, "r²SCAN": -2.096, "LDA": -2.474, "PBE0": -1.551, "ωB97M-V": -1.203, "Hartree–Fock": -0.571, "MP2": -1.325, "CCSD(T)": -1.474, "ZBL": 3.176, "Kr–C": 0.558, "Molière": 0.505}], "closest_approach": {"about": "The turning point of a head-on collision with that energy in the centre-of-mass frame, by interpolating each method's energies.", "values": [{"energy_eV": 1, "distance_Å": {"r²SCAN": 1.961, "LDA": 1.922, "PBE0": 2.005, "ωB97M-V": 2.039, "Hartree–Fock": 2.133, "MP2": 2.0, "CCSD(T)": 2.012, "ZBL": 2.834, "Kr–C": 2.259, "Molière": 2.246}, "formulas'_errors_in_%_of_r²SCAN's_distance": {"ZBL": 44.5, "Kr–C": 15.2, "Molière": 14.6}, "of_the_methods_but_Hartree–Fock": {"spread_in_%_of_r²SCAN's_distance": 6.0, "against_ZBL": "all stop the atoms closer together"}}, {"energy_eV": 3, "distance_Å": {"r²SCAN": 1.876, "LDA": 1.846, "PBE0": 1.904, "ωB97M-V": 1.928, "Hartree–Fock": 1.996, "MP2": 1.896, "CCSD(T)": 1.909, "ZBL": 2.421, "Kr–C": 1.997, "Molière": 2.001}, "formulas'_errors_in_%_of_r²SCAN's_distance": {"ZBL": 29.1, "Kr–C": 6.5, "Molière": 6.7}, "of_the_methods_but_Hartree–Fock": {"spread_in_%_of_r²SCAN's_distance": 4.3, "against_ZBL": "all stop the atoms closer together"}}, {"energy_eV": 10, "distance_Å": {"r²SCAN": 1.708, "LDA": 1.689, "PBE0": 1.723, "ωB97M-V": 1.736, "Hartree–Fock": 1.774, "MP2": 1.715, "CCSD(T)": 1.726, "ZBL": 1.995, "Kr–C": 1.714, "Molière": 1.736}, "formulas'_errors_in_%_of_r²SCAN's_distance": {"ZBL": 16.8, "Kr–C": 0.4, "Molière": 1.7}, "of_the_methods_but_Hartree–Fock": {"spread_in_%_of_r²SCAN's_distance": 2.7, "against_ZBL": "all stop the atoms closer together"}}, {"energy_eV": 30, "distance_Å": {"r²SCAN": 1.497, "LDA": 1.487, "PBE0": 1.504, "ωB97M-V": 1.51, "Hartree–Fock": 1.529, "MP2": 1.502, "CCSD(T)": 1.507, "ZBL": 1.641, "Kr–C": 1.462, "Molière": 1.499}, "formulas'_errors_in_%_of_r²SCAN's_distance": {"ZBL": 9.6, "Kr–C": -2.4, "Molière": 0.1}, "of_the_methods_but_Hartree–Fock": {"spread_in_%_of_r²SCAN's_distance": 1.6, "against_ZBL": "all stop the atoms closer together"}}, {"energy_eV": 100, "distance_Å": {"r²SCAN": 1.231, "LDA": 1.227, "PBE0": 1.233, "ωB97M-V": 1.236, "Hartree–Fock": 1.238, "MP2": 1.234, "CCSD(T)": 1.236, "ZBL": 1.299, "Kr–C": 1.194, "Molière": 1.245}, "formulas'_errors_in_%_of_r²SCAN's_distance": {"ZBL": 5.5, "Kr–C": -3.1, "Molière": 1.1}, "of_the_methods_but_Hartree–Fock": {"spread_in_%_of_r²SCAN's_distance": 0.7, "against_ZBL": "all stop the atoms closer together"}}, {"energy_eV": 300, "distance_Å": {"r²SCAN": 0.985, "LDA": 0.982, "PBE0": 0.985, "ωB97M-V": 0.985, "Hartree–Fock": 0.986, "ZBL": 1.027, "Kr–C": 0.961, "Molière": 1.02}, "formulas'_errors_in_%_of_r²SCAN's_distance": {"ZBL": 4.3, "Kr–C": -2.4, "Molière": 3.6}, "of_the_methods_but_Hartree–Fock": {"spread_in_%_of_r²SCAN's_distance": 0.3, "against_ZBL": "all stop the atoms closer together"}}, {"energy_eV": 1000, "distance_Å": {"r²SCAN": 0.745, "LDA": 0.743, "PBE0": 0.744, "ωB97M-V": 0.745, "Hartree–Fock": 0.745, "ZBL": 0.768, "Kr–C": 0.726, "Molière": 0.785}, "formulas'_errors_in_%_of_r²SCAN's_distance": {"ZBL": 3.2, "Kr–C": -2.5, "Molière": 5.5}, "of_the_methods_but_Hartree–Fock": {"spread_in_%_of_r²SCAN's_distance": 0.2, "against_ZBL": "all stop the atoms closer together"}}, {"energy_eV": 3000, "distance_Å": {"r²SCAN": 0.548, "LDA": 0.547, "PBE0": 0.548, "ωB97M-V": 0.548, "Hartree–Fock": 0.548, "ZBL": 0.566, "Kr–C": 0.537, "Molière": 0.585}, "formulas'_errors_in_%_of_r²SCAN's_distance": {"ZBL": 3.3, "Kr–C": -1.9, "Molière": 6.8}, "of_the_methods_but_Hartree–Fock": {"spread_in_%_of_r²SCAN's_distance": 0.1, "against_ZBL": "all stop the atoms closer together"}}]}, "momentum_transfer_cross_section": {"about": "The classical scattering integral of 1 − cos θ over the impact area, at that energy in the centre-of-mass frame, by our own quadrature. A calculated curve counts only where it's positive, so the pair's attraction is left out. The nuclear stopping is the energy that the moving atom loses to one at rest, integrated over the impact area, and so is that area times half its loss in a head-on collision. It's for the elements' mean masses, and leaves out electronic stopping.", "values": [{"energy_eV": 100, "area_Å²": {"r²SCAN": 5.43, "LDA": 5.39, "PBE0": 5.45, "ωB97M-V": 5.48, "Hartree–Fock": 5.53, "MP2": 5.45, "CCSD(T)": 5.47, "ZBL": 6.08, "Kr–C": 5.05, "Molière": 5.43}, "formulas'_errors_in_%_of_r²SCAN's_area": {"ZBL": 12.0, "Kr–C": -7.0, "Molière": -0.1}, "nuclear_stopping": {"Pd on Au": {"energy_in_the_laboratory_eV": 154, "eV_Å²": {"r²SCAN": 381.0, "ZBL": 427.0}}, "Au on Pd": {"energy_in_the_laboratory_eV": 285, "eV_Å²": {"r²SCAN": 705.0, "ZBL": 790.0}}}}, {"energy_eV": 300, "area_Å²": {"r²SCAN": 3.57, "LDA": 3.55, "PBE0": 3.57, "ωB97M-V": 3.57, "Hartree–Fock": 3.57, "ZBL": 3.87, "Kr–C": 3.35, "Molière": 3.73}, "formulas'_errors_in_%_of_r²SCAN's_area": {"ZBL": 8.5, "Kr–C": -5.9, "Molière": 4.6}, "nuclear_stopping": {"Pd on Au": {"energy_in_the_laboratory_eV": 462, "eV_Å²": {"r²SCAN": 750.0, "ZBL": 814.0}}, "Au on Pd": {"energy_in_the_laboratory_eV": 855, "eV_Å²": {"r²SCAN": 1390.0, "ZBL": 1510.0}}}}, {"energy_eV": 1000, "area_Å²": {"r²SCAN": 2.08, "LDA": 2.07, "PBE0": 2.08, "ωB97M-V": 2.08, "Hartree–Fock": 2.08, "ZBL": 2.22, "Kr–C": 1.98, "Molière": 2.29}, "formulas'_errors_in_%_of_r²SCAN's_area": {"ZBL": 7.0, "Kr–C": -4.8, "Molière": 10.1}, "nuclear_stopping": {"Pd on Au": {"energy_in_the_laboratory_eV": 1540, "eV_Å²": {"r²SCAN": 1460.0, "ZBL": 1560.0}}, "Au on Pd": {"energy_in_the_laboratory_eV": 2851, "eV_Å²": {"r²SCAN": 2700.0, "ZBL": 2890.0}}}}, {"energy_eV": 3000, "area_Å²": {"r²SCAN": 1.18, "LDA": 1.18, "PBE0": 1.18, "ωB97M-V": 1.18, "Hartree–Fock": 1.18, "ZBL": 1.25, "Kr–C": 1.12, "Molière": 1.33}, "formulas'_errors_in_%_of_r²SCAN's_area": {"ZBL": 6.0, "Kr–C": -4.7, "Molière": 13.0}, "nuclear_stopping": {"Pd on Au": {"energy_in_the_laboratory_eV": 4621, "eV_Å²": {"r²SCAN": 2480.0, "ZBL": 2630.0}}, "Au on Pd": {"energy_in_the_laboratory_eV": 8553, "eV_Å²": {"r²SCAN": 4590.0, "ZBL": 4870.0}}}}]}, "electronic_states": {"about": "In r²SCAN. The screening is the energy as a share of the bare nuclei's repulsion. The spin is the excess of electrons with one spin over those with the other, or 2S. Where S² is well over S(S + 1), the determinant mixes several spin states, and its spin needn't be the true ground state's. Other methods' spins are given where their lowest configuration's differs. A dipole is positive if the second atom's end is. The next configuration's energy is over the lowest's, and is given only where one that was run lies within 1 eV. It has to differ in its numbers of σ, π, δ or φ electrons, or of doubly filled orbitals.", "values": [{"distance_Å": 0.4, "screening": 0.062, "electrons": "43 σ, 50 π, 24 δ, 8 φ", "spin": 3, "S²": 3.76, "highest_filled_level_eV": -4.06, "dipole_D": 0.43, "starts_tried": 27}, {"distance_Å": 0.45, "screening": 0.0485, "electrons": "43 σ, 52 π, 24 δ, 6 φ", "spin": 1, "S²": 1.75, "highest_filled_level_eV": -4.87, "dipole_D": -1.16, "spin_in_other_methods": {"LDA": 3, "PBE0": 3, "ωB97M-V": 3, "Hartree–Fock": 3}, "next_configuration_eV": 0.25, "starts_tried": 23}, {"distance_Å": 0.5, "screening": 0.0385, "electrons": "44 σ, 52 π, 24 δ, 5 φ", "spin": 1, "S²": 1.13, "highest_filled_level_eV": -5.12, "dipole_D": -2.29, "next_configuration_eV": 0.34, "starts_tried": 17}, {"distance_Å": 0.6, "screening": 0.0254, "electrons": "45 σ, 52 π, 24 δ, 4 φ", "spin": 1, "S²": 0.76, "highest_filled_level_eV": -6.08, "dipole_D": -1.7, "starts_tried": 8}, {"distance_Å": 0.7, "screening": 0.017, "electrons": "45 σ, 52 π, 24 δ, 4 φ", "spin": 1, "S²": 0.76, "highest_filled_level_eV": -6.08, "dipole_D": -1.12, "starts_tried": 6}, {"distance_Å": 0.8, "screening": 0.0114, "electrons": "45 σ, 52 π, 24 δ, 4 φ", "spin": 1, "S²": 0.76, "highest_filled_level_eV": -6.22, "dipole_D": -0.73, "next_configuration_eV": 0.89, "starts_tried": 6}, {"distance_Å": 0.9, "screening": 0.00771, "electrons": "45 σ, 52 π, 24 δ, 4 φ", "spin": 1, "S²": 0.77, "highest_filled_level_eV": -5.92, "dipole_D": -0.54, "next_configuration_eV": 0.37, "starts_tried": 15}, {"distance_Å": 1.0, "screening": 0.00534, "electrons": "46 σ, 51 π, 24 δ, 4 φ", "spin": 1, "S²": 0.76, "highest_filled_level_eV": -5.8, "dipole_D": 1.48, "next_configuration_eV": 0.12, "starts_tried": 16}, {"distance_Å": 1.1, "screening": 0.00374, "electrons": "45 σ, 52 π, 24 δ, 4 φ", "spin": 5, "S²": 8.76, "highest_filled_level_eV": -5.17, "dipole_D": -0.51, "next_configuration_eV": 0.81, "starts_tried": 14}, {"distance_Å": 1.2, "screening": 0.00263, "electrons": "45 σ, 52 π, 24 δ, 4 φ", "spin": 5, "S²": 8.76, "highest_filled_level_eV": -5.39, "dipole_D": -0.24, "next_configuration_eV": 0.54, "starts_tried": 15}, {"distance_Å": 1.3, "screening": 0.00184, "electrons": "45 σ, 52 π, 24 δ, 4 φ", "spin": 1, "S²": 1.44, "highest_filled_level_eV": -4.29, "dipole_D": -0.39, "spin_in_other_methods": {"Hartree–Fock": 3}, "next_configuration_eV": 0.17, "starts_tried": 17}, {"distance_Å": 1.4, "screening": 0.00126, "electrons": "45 σ, 52 π, 24 δ, 4 φ", "spin": 1, "S²": 0.84, "highest_filled_level_eV": -4.19, "dipole_D": -0.23, "next_configuration_eV": 0.46, "starts_tried": 14}, {"distance_Å": 1.5, "screening": 0.000848, "electrons": "45 σ, 52 π, 24 δ, 4 φ", "spin": 1, "S²": 0.78, "highest_filled_level_eV": -4.39, "dipole_D": -0.34, "next_configuration_eV": 0.58, "starts_tried": 14}, {"distance_Å": 1.6, "screening": 0.000553, "electrons": "45 σ, 52 π, 24 δ, 4 φ", "spin": 1, "S²": 0.76, "highest_filled_level_eV": -4.53, "dipole_D": -0.64, "next_configuration_eV": 0.57, "starts_tried": 14}, {"distance_Å": 1.8, "screening": 0.000191, "electrons": "45 σ, 52 π, 24 δ, 4 φ", "spin": 1, "S²": 0.75, "highest_filled_level_eV": -4.82, "dipole_D": -1.24, "next_configuration_eV": 0.45, "starts_tried": 14}, {"distance_Å": 2.0, "screening": 1.34e-05, "electrons": "45 σ, 52 π, 24 δ, 4 φ", "spin": 1, "S²": 0.75, "highest_filled_level_eV": -5.22, "dipole_D": -1.58, "next_configuration_eV": 0.37, "starts_tried": 18}, {"distance_Å": 2.2, "screening": -6.66e-05, "electrons": "45 σ, 52 π, 24 δ, 4 φ", "spin": 1, "S²": 0.75, "highest_filled_level_eV": -5.55, "dipole_D": -1.89, "next_configuration_eV": 0.33, "starts_tried": 18}, {"distance_Å": 2.4, "screening": -9.61e-05, "electrons": "45 σ, 52 π, 24 δ, 4 φ", "spin": 1, "S²": 0.76, "highest_filled_level_eV": -5.72, "dipole_D": -2.2, "next_configuration_eV": 0.31, "starts_tried": 18}]}, "convergence_with_the_basis": [{"distance_Å": 0.6, "r²SCAN_eV": {"double_zeta": 2240.4, "triple_zeta": 2215.4, "quadruple_zeta": 2206.7}, "triple_over_quadruple_in_%": 0.4}, {"distance_Å": 1.0, "r²SCAN_eV": {"double_zeta": 285.8, "triple_zeta": 279.6, "quadruple_zeta": 277.1}, "triple_over_quadruple_in_%": 0.9}, {"distance_Å": 1.5, "r²SCAN_eV": {"double_zeta": 30.38, "triple_zeta": 29.58, "quadruple_zeta": 29.48}, "triple_over_quadruple_in_%": 0.4}, {"distance_Å": 1.8, "r²SCAN_eV": {"double_zeta": 5.795, "triple_zeta": 5.556, "quadruple_zeta": 5.523}, "triple_over_quadruple_in_%": 0.6}], "against_VASP": {"about": "How close VASP's PAW files can come. These are other runs than those above: r²SCAN without spin and with Fermi smearing of 0.3 eV, for the pair and its atoms, so that both codes treat spin and occupations alike. The values are free energies. VASP had its PBE-made files, a cubic box of 11 Å and the stated cutoff. Its error is against PySCF with all electrons, and includes those of its frozen cores, its overlapping spheres, its cutoff and its box, and that of PySCF's basis. The box's reached 3.5% in tests with Cs, at 3 eV. VASP's error is given as a percentage only where the all-electron repulsion is over 3 eV. A null is a run that didn't converge or finish, as VASP's may not where its spheres overlap far.", "values": [{"distance_Å": 1.1, "all_electrons_eV": 179.1, "VASP_eV": {"Pd and Au at 400 eV": 59.72, "Pd_pv and Au at 400 eV": 104.4, "Pd_sv_GW and Au_sv_GW at 900 eV": 197.1}, "error_in_%": {"Pd and Au at 400 eV": -66.6, "Pd_pv and Au at 400 eV": -41.7, "Pd_sv_GW and Au_sv_GW at 900 eV": 10.1}}, {"distance_Å": 1.2, "all_electrons_eV": 115.4, "VASP_eV": {"Pd and Au at 400 eV": 41.64, "Pd_pv and Au at 400 eV": 69.91, "Pd_sv_GW and Au_sv_GW at 900 eV": 126.8}, "error_in_%": {"Pd and Au at 400 eV": -63.9, "Pd_pv and Au at 400 eV": -39.4, "Pd_sv_GW and Au_sv_GW at 900 eV": 9.8}}, {"distance_Å": 1.3, "all_electrons_eV": 74.14, "VASP_eV": {"Pd and Au at 400 eV": 30.86, "Pd_pv and Au at 400 eV": 48.39, "Pd_sv_GW and Au_sv_GW at 900 eV": 80.91}, "error_in_%": {"Pd and Au at 400 eV": -58.4, "Pd_pv and Au at 400 eV": -34.7, "Pd_sv_GW and Au_sv_GW at 900 eV": 9.1}}, {"distance_Å": 1.4, "all_electrons_eV": 47.25, "VASP_eV": {"Pd and Au at 400 eV": 23.43, "Pd_pv and Au at 400 eV": 34.05, "Pd_sv_GW and Au_sv_GW at 900 eV": 50.78}, "error_in_%": {"Pd and Au at 400 eV": -50.4, "Pd_pv and Au at 400 eV": -27.9, "Pd_sv_GW and Au_sv_GW at 900 eV": 7.5}}, {"distance_Å": 1.5, "all_electrons_eV": 29.71, "VASP_eV": {"Pd and Au at 400 eV": 17.5, "Pd_pv and Au at 400 eV": 23.73, "Pd_sv_GW and Au_sv_GW at 900 eV": 31.28}, "error_in_%": {"Pd and Au at 400 eV": -41.1, "Pd_pv and Au at 400 eV": -20.1, "Pd_sv_GW and Au_sv_GW at 900 eV": 5.3}}, {"distance_Å": 1.6, "all_electrons_eV": 18.2, "VASP_eV": {"Pd and Au at 400 eV": 12.41, "Pd_pv and Au at 400 eV": 15.94, "Pd_sv_GW and Au_sv_GW at 900 eV": 18.85}, "error_in_%": {"Pd and Au at 400 eV": -31.8, "Pd_pv and Au at 400 eV": -12.4, "Pd_sv_GW and Au_sv_GW at 900 eV": 3.6}}, {"distance_Å": 1.8, "all_electrons_eV": 5.67, "VASP_eV": {"Pd and Au at 400 eV": 4.647, "Pd_pv and Au at 400 eV": 5.614, "Pd_sv_GW and Au_sv_GW at 900 eV": 5.793}, "error_in_%": {"Pd and Au at 400 eV": -18.0, "Pd_pv and Au at 400 eV": -1.0, "Pd_sv_GW and Au_sv_GW at 900 eV": 2.2}}, {"distance_Å": 2.0, "all_electrons_eV": 0.454, "VASP_eV": {"Pd and Au at 400 eV": 0.304, "Pd_pv and Au at 400 eV": 0.511, "Pd_sv_GW and Au_sv_GW at 900 eV": 0.489}}, {"distance_Å": 2.2, "all_electrons_eV": -1.501, "VASP_eV": {"Pd and Au at 400 eV": -1.536, "Pd_pv and Au at 400 eV": -1.484, "Pd_sv_GW and Au_sv_GW at 900 eV": -1.48}}, {"distance_Å": 2.4, "all_electrons_eV": -2.047, "VASP_eV": {"Pd and Au at 400 eV": -2.073, "Pd_pv and Au at 400 eV": -2.043, "Pd_sv_GW and Au_sv_GW at 900 eV": -2.029}}]}, "notes_on_the_results": {"doubts": ["CCSD(T) gave no result at 0.4 Å, as it or its Hartree–Fock run didn't converge, or its frozen orbitals had no gap above them in the smaller basis."]}, "run_times": ["a free atom's levels in PySCF, in r²SCAN and then Hartree–Fock, to choose its frozen core, 2 runs (1 atoms): 4 to 28 s each on 16 vCPUs (AMD EPYC).", "all-electron runs of a free atom in PySCF: a search of its configurations in r²SCAN, and then LDA, PBE0, ωB97M-V, Hartree–Fock, MP2 and CCSD(T), 2 runs (1 atoms): 70 to 216 s each on 16 vCPUs (AMD EPYC).", "all-electron runs of the pair at each distance in PySCF: a search of its configurations in r²SCAN, and then LDA, PBE0, ωB97M-V, Hartree–Fock, MP2 and CCSD(T) (2 atoms): 7,129 s on 32 vCPUs (AMD EPYC).", "a search of the pair's configurations, in all-electron Hartree–Fock in PySCF (2 atoms): 3,316 s on 32 vCPUs (AMD EPYC).", "all-electron runs of a free atom in PySCF, from each high-spin filling of its s and d orbitals: r²SCAN, LDA, PBE0, ωB97M-V, Hartree–Fock, MP2 and CCSD(T), 2 runs (1 atoms): 49 to 109 s each on 16 vCPUs (AMD EPYC).", "all-electron r²SCAN single points without spin in PySCF, of the pair and its atoms (2 atoms): 439 s on 16 vCPUs (AMD EPYC)."]}